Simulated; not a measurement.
{"formula": "Rh5ZnIn4", "space_group": "P4/mmm", "property": "optical response and colour of a metal", "method": {"name": "r²SCAN", "program": "dft", "known_error": "In our tests on 21 metals, its reflectance near 633 nm missed the measured one by 4 percentage points in the median, but by 19 to 28 in copper, TiN and AuAl₂, and in an earlier test by 38 in VN."}, "notes": ["The spectrum is that of independent particles, without local fields or spin–orbit coupling. The free electrons' damping isn't calculated, but taken as 0.1 eV. The transitions between bands are smeared by 0.1 eV, and their lifetimes, which would smooth peaks and dips, are left out.", "A reflectance is a flat surface's at normal incidence, and the colour is that of its mirror reflection in daylight. They and ε are means over polarisations. The film is free-standing and has that mean ε, and the sunlight is AM1.5G. The sphere is far smaller than the wavelength, and a value for a range is a mean over photon energy.", "The lowest plasmon is taken as the first energy at which ε₁ rises through zero with an ε₂ under 2, or under 5 if that zero is sharp. The strongest peak of energy loss can lie far higher. Over 8 eV ε₁ often grazes zero, so the plasmon can be many eV wide, and another zero could have counted. Its energy hasn't been tested against measurement."], "values": {"unscreened_plasma_energy_of_free_electrons_eV": 4.45, "least_unscreened_plasma_energy_over_polarisations_eV": 4.09, "polarisation_of_plasmon_and_onset": "across c", "lowest_plasmon_eV": 12.83, "interband_onset_eV": null, "reflectance_percent": {"450 nm": 46, "550 nm": 51, "633 nm": 53, "650 nm": 53}, "permittivity_at_633_nm": {"ε1": -0.1, "ε2": 19}, "interband_ε2": {"0.5 eV": 23, "0.75 eV": 26, "1 eV": 24, "1.25 eV": 22, "1.5 eV": 20, "2 eV": 19, "3 eV": 11, "5 eV": 8.2}, "plasmonic_quality_−ε1/ε2_at_633_nm": 0.01, "colour_CIELAB": {"L*": 77, "a*": 1, "b*": 5, "C*": 5}, "sunlight_absorbed_by_an_opaque_piece_percent": 46, "daylight_through_a_10_nm_film_percent": 28, "width_of_hyperbolic_range_eV": 0.0, "absorption_of_a_small_sphere_in_water_um2_per_um3": {"400 to 700 nm": 18, "700 to 1350 nm": 6.3}, "mean_interband_ε2_from_800_to_2500_nm": 23}, "structure": {"cell": {"a": 3.168, "c": 15.749}, "sites": [["Rh", "1a", 0, 0, 0], ["Rh", "2g", 0, 0, 0.2048], ["Rh", "2g", 0, 0, 0.4093], ["Zn", "1d", 0.5, 0.5, 0.5], ["In", "2h", 0.5, 0.5, 0.1032], ["In", "2h", 0.5, 0.5, 0.3101]], "relaxed_in": "r²SCAN", "starting_structure": "a calculated one from the Alexandria database"}, "ground_state": {"method": "r²SCAN", "program": "dft", "energy_above_hull_meV_per_atom": 4, "magnetic_order": "none"}, "notes_on_the_results": {"notes": ["The free electrons' plasma energy is 4.45 eV (4.6 across c and 4.1 along c). The plasmon is given for light polarised across c, where the crystal conducts best. That polarisation's ε₁ first rises through zero at 1.26 eV, but with an ε₂ of 23 that is too damped to count as a plasmon. The lowest zero that is sharp, or has little loss, is the plasmon at 12.83 eV.", "Up to 8 eV, the mean ε₂ of the transitions between bands has local peaks of 11 at 5.2 eV and 9.9 at 7.0 eV. For light polarised across c, the ε₂ of the transitions between bands is already over 1 at 0.3 eV, the lowest energy that is looked at, so no onset is given. A clear window, in which it stays under 1 just above the plasmon, is looked for only where the plasmon lies under 5 eV.", "Between 0.5 and 5 eV, a small sphere of it in water absorbs with its most prominent peak at 3.80 eV, where its cross-section for each volume is 47 μm² per μm³ and ε is 0.17 + 6.4i for the polarisation that absorbs most. The sphere's plasmon needs ε₁ near −3.5 and a small ε₂."]}, "run_times": {"this_property": ["r²SCAN single point with independent-particle optics (10 atoms, 392 k-points, 149 bands, k·p interpolation between the k-points): 2.0 min on 4 vCPUs (AMD EPYC)."]}}